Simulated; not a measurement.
{"formula": "Li2CdNiF6", "space_group": "R3", "property": "electric field gradients and quadrupole couplings", "method": {"name": "r²SCAN+U (U = 2.4 eV on Ni)", "program": "our DFT code", "known_error": "In our tests on 74 crystals, none a known magnet or with a U, 83 quadrupole couplings lay typically 10% from the measured ones, but small ones can be far off, and in four salts with nearly degenerate d orbitals Fe's Mössbauer splittings were mostly 1.6 to 3 times too large."}, "notes": ["The gradients are for atoms at rest. Vzz is the tensor's principal value of largest size. A coupling is the size of eQVzz/h, for the isotope's tabulated quadrupole moment Q (Stone, IAEA, INDC(NDS)-0833, 2021). A site's number counts its element's sites in the structure's order.", "The gradient at Ni is less sure than the known error says. In our repeats of gradients over 0.3 × 10²¹ V/m² that passed our other checks, our DFT code's and VASP's sizes differed by over a quarter at 17 of 48 sites of Ni and 12 of 44 of Ir, against 4% of all others.", "The gradients are those of the magnetic state, whose order, uneven filling of the orbitals or slight distortion can give a site a gradient or an asymmetry that the structure's symmetry forbids. Where it makes a site's atoms differ, the largest is given. An NQR line leaves out the hyperfine field of that order, which would split it.", "The remaining notes are on the crystal's structure and ground state.", "In our tests on five chlorides and bromides, the gap in r²SCAN with a U was up to 1.5 eV too narrow. We have tested no fluoride, whose gap may be several eV too narrow.", "r²SCAN+U can choose the wrong magnetic order, or give one to a crystal that really has none."], "caution": "The crystal's structure or ground state is in some doubt; see the notes after the results.", "values": {"sites": {"Li1": {"Vzz_1e21_V_per_m2": 0.066, "asymmetry": 0.0, "Vzz_axis": "along c", "isotope": "7Li", "quadrupole_coupling_size_MHz": 0.064, "highest_NQR_line_MHz": 0.032}, "Li2": {"Vzz_1e21_V_per_m2": 0.05, "asymmetry": 0.0, "Vzz_axis": "along c", "isotope": "7Li", "quadrupole_coupling_size_MHz": 0.048, "highest_NQR_line_MHz": 0.024}, "Cd": {"Vzz_1e21_V_per_m2": 3.27, "asymmetry": 0.0}, "Ni": {"Vzz_1e21_V_per_m2": 0.023, "asymmetry": 0.0, "isotope": "61Ni", "quadrupole_coupling_size_MHz": 0.09, "highest_NQR_line_MHz": 0.045}, "F1": {"Vzz_1e21_V_per_m2": 6.53, "asymmetry": 0.41}, "F2": {"Vzz_1e21_V_per_m2": 5.81, "asymmetry": 0.44}}}, "structure": {"cell": {"a": 5.194, "c": 14.133}, "sites": [["Li", "3a", 0, 0, 0], ["Li", "3a", 0, 0, 0.4888], ["Cd", "3a", 0, 0, 0.2086], ["Ni", "3a", 0, 0, 0.6974], ["F", "9b", 0.0088, 0.3447, 0.7657], ["F", "9b", 0.0194, 0.6279, 0.2721]], "relaxed_in": "r²SCAN+U (U = 2.4 eV on Ni)", "starting_structure": "a calculated one from the Alexandria database"}, "ground_state": {"method": "r²SCAN+U", "program": "our DFT code", "energy_above_hull_meV_per_atom": 37, "magnetic_order": "ferromagnetic", "kind_of_order_is_decided_in_this_method": false}, "notes_on_the_results": {"notes": ["The remaining notes are on the crystal's structure and ground state.", "The magnetic order is undecided, since the lowest states are too close to rank with confidence.", "The gap depends on the order: in r²SCAN+U and on the same k-points, another state, with opposed spins and no net moment, has a gap that is 0.06 eV wider."]}, "run_times": {"this_property": ["Our DFT code, r²SCAN+U single point with electric field gradients (10 atoms, 392 k-points, spin-polarised): 15 s on 16 vCPUs (AMD EPYC)."]}}